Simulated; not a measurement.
{"formula": "AgZn8Ga5", "space_group": "I-4", "property": "orbital make-up of the electronic states", "method": {"name": "r²SCAN, with Löwdin's projections of the states", "program": "our DFT code", "known_error": "In our tests on 61 crystals, our DFT code and VASP agreed within 0.05 eV on a centre and 1 point on a share nine times in ten, but another choice of orbitals often changes a share by 10 to 60% of itself, and typically moves a centre by 0.1 eV, or by 0.3 for an early metal's d and 0.7 for a metal's p."}, "notes": ["Our DFT code projects the states on free atoms' orbitals, made orthogonal by Löwdin's method, and our own script averages over energy, so counts and shares are approximate.", "A shell's centre is the mean energy of the middle 80% of its filled states, over all its element's atoms, and its marks are the means around their 10% and 90% points. Its count includes its share of the bonds, so a formally empty shell has one too.", "In our tests against measurement (in arXiv:1505.05245 and arXiv:2007.11150), r²SCAN put the d states of Zn and Cd 1.6 to 3.2 eV too high.", "Energies are from the Fermi level, and states are counted down to −12 eV, or −17 for Zn 3d, Ga 4s and Ga 4p. A shell may have gaps between its marks, so its centre is a mean and needn't be a level. Weight in a distant band can pull a mark far out, and the centre too.", "Densities of states are of both spins, and are converged to about 5%, except beside narrow peaks and in dips. Those at the Fermi level are averaged over about 0.1 eV, so beside a steep edge they take in its tail.", "The rest of the states lies in shells that aren't named, such as most elements' outer s, or in no orbital, as between the atoms. Most metals' empty p shells aren't projected on, so their neighbours' counts and shares take in part of that weight."], "caution": "The crystal's structure or ground state is in some doubt; see the notes after the results.", "structure": {"cell": {"a": 7.335, "c": 8.799}, "sites": [["Ag", "2a", 0, 0, 0], ["Zn", "8g", 0.0512, 0.3136, 0.8421], ["Zn", "8g", 0.0992, 0.1384, 0.3352], ["Ga", "2c", 0, 0.5, 0.25], ["Ga", "8g", 0.2701, 0.2054, 0.589]], "relaxed_in": "r²SCAN", "starting_structure": "a calculated one from the Alexandria database"}, "values": {"filled_shells": {"Ag 4d": {"electrons_per_atom": 9.8, "centre_eV": -5.21, "lower_mark_eV": -6.2, "upper_mark_eV": -4.1}, "Zn 3d": {"electrons_per_atom": 10.0, "centre_eV": -7.85, "lower_mark_eV": -8.4, "upper_mark_eV": -7.4}, "Ga 4s": {"electrons_per_atom": 1.4, "centre_eV": -6.51, "lower_mark_eV": -9.7, "upper_mark_eV": -2.1}, "Ga 4p": {"electrons_per_atom": 2.9, "centre_eV": -3.4, "lower_mark_eV": -8.0, "upper_mark_eV": -0.6}}, "states_at_the_fermi_level_per_eV_per_atom": 0.27, "mean_states_per_eV_per_atom_in_ranges_from_the_fermi_level": {"−1.5 to 0 eV": 0.32, "−0.3 to 0 eV": 0.25, "0 to 0.3 eV": 0.29, "0 to 1.5 eV": 0.27}, "shares_at_the_fermi_level_percent": {"Ga 4p": 54, "Ga 4s": 8, "Zn 3d": 2, "Ag 4d": 1, "the rest": 35}, "states_at_the_fermi_level_per_eV_per_atom_of_its_element": {"Ag 4d": 0.047, "Zn 3d": 0.01, "Ga 4s": 0.063, "Ga 4p": 0.4}}, "ground_state": {"method": "r²SCAN", "program": "our DFT code", "energy_above_hull_meV_per_atom": 92, "magnetic_order": "none"}, "notes_on_the_results": {"notes": ["Within 1.5 eV of the Fermi level the density of states, per eV and atom and averaged over about 0.1 eV, is highest (0.40) at −0.90 eV. Within 1.5 eV of the Fermi level it is lowest (0.16) at +0.55 eV.", "The remaining notes are on the crystal's structure and ground state.", "The crystal's relaxation moved far from the starting structure."]}, "run_times": {"this_property": ["Our DFT code, r²SCAN single point with density of states (14 atoms, 7×7×7 k-mesh, 13×13×13 k-mesh for the density of states): 67 s on 16 vCPUs (AMD EPYC)."]}}